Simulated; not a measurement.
{"material": "amorphous Y₀.₆Ti₀.₄O₁.₇ on GaN", "family": "amorphous insulators on GaN and silicon carbide", "design": {"channel": "GaN", "host": "Y", "guest": "Ti", "share": 0.4, "nitrogen": 0}, "what": "one periodic stack of amorphous Y₀.₆Ti₀.₄O₁.₇ and GaN(0001), with two interfaces", "formula": "Ga120Ti16Y24H18N120O77", "method": "Quenched from the melt with the learned potential PET-MAD, and partly relaxed in r²SCAN with the channel's inner planes held. The barriers use this stack's line-up, HSE06 edges for the channel, and dielectric-dependent PBE0 edges for the vibrating glass. The channel is two mirrored halves, whose backs are capped with hydrogen and face each other across a gap.", "check_against_measurements": {"summary": "Barriers for holes were compared with 18 photoemission values from three groups, mostly of simple oxides on GaN. A change of insulator within one group's values was 0.63 eV off, against 1.03 eV for predicting no change, but among the metal oxides alone it was hardly better than predicting no change. Barriers for electrons failed the same check (1.6 eV off, no better than no change), and oxynitrides, the interface's own dipole and the other properties are unchecked.", "properties": {"barrier for holes": {"bar": "missed, with an error in a change of 0.63 eV, where 0.5 was allowed and predicting no change gives 1.03", "least_change_taken_as_resolved": "0.65 eV"}}, "failed": {"barrier for electrons": "an error in a change of 1.63 eV, against a bar of 0.50 and 1.60 for predicting no change"}}, "known_limit": "Against 12 measured cases on GaN and SiC, ten of this method's conduction edges were within about 0.8 eV, as often high as low. MgO's was about 3 eV too low, and that of an oxide of Al and Ti 1.5 eV too high. So a change in the barrier for electrons between insulators was no better than predicting none.", "caveats": ["By our own rule, a cell is partly crystallised if its cations' strongest Bragg peak is over half a perfect crystal's. Glassy ones have 0.15 to 0.4 of it, and some lie between.", "The hybrid's gaps of these glasses can miss those of real films by about 2 eV either way. Silica's is 9.9 eV against a measured 8.9 (Afanas'ev and Stesmans, 2000), and MgO's barriers on GaN are 2.3 eV for holes and 0.1 for electrons, against a measured 1.2 and 2.8 (Supardan and colleagues, 2019)."], "quench_ps": 14.4, "partly_crystallised": false, "strongest_bragg_peak_of_the_cations": 0.238, "barriers_ev": {"electrons": 1.525, "holes": 0.791}, "r2scan_gap_at_one_k_point_ev": 2.232, "largest_force_left_ev_angstrom": 0.099, "structure_from_learned_potential": {"lattice_angstrom": [[9.567, 5.524, 0.0], [-9.567, 5.524, 0.0], [0.0, 0.0, 45.934]], "sites_fractional": [["Ga", 0.9998, 0.5021, 0.6098], ["Ga", 0.1612, 0.831, 0.6108], ["Ga", 0.9992, 0.9994, 0.6122], ["Ga", 0.1652, 0.3335, 0.611], ["Ga", 0.326, 0.6624, 0.6115], ["Ga", 0.3322, 0.1713, 0.6106], ["Ga", 0.4999, 0.5024, 0.6104], ["Ga", 0.6642, 0.8348, 0.6111], ["Ga", 0.4976, 0.001, 0.6107], ["Ga", 0.6669, 0.3362, 0.6109], ["Ga", 0.8357, 0.6721, 0.6109], ["Ga", 0.8317, 0.1661, 0.6098], ["N", 0.1644, 0.6665, 0.596], ["N", 0.3308, 0.0019, 0.5978], ["N", 0.164, 0.1669, 0.5971], ["N", 0.3315, 0.4998, 0.597], ["N", 0.4942, 0.8311, 0.5976], ["N", 0.5013, 0.336, 0.5966], ["N", 0.666, 0.6697, 0.5973], ["N", 0.8327, 0.0001, 0.5972], ["N", 0.6649, 0.1675, 0.5969], ["N", 0.833, 0.5029, 0.5969], ["N", 0.9994, 0.8365, 0.5962], ["N", 0.999, 0.3327, 0.5968], ["Ga", 0.1666, 0.6668, 0.5541], ["Ga", 0.3328, 0.0002, 0.5548], ["Ga", 0.166, 0.1664, 0.5546], ["Ga", 0.333, 0.5001, 0.5545], ["Ga", 0.499, 0.8327, 0.5548], ["Ga", 0.5004, 0.3337, 0.5543], ["Ga", 0.6668, 0.6672, 0.5546], ["Ga", 0.8338, 0.9998, 0.5546], ["Ga", 0.6664, 0.1669, 0.5543], ["Ga", 0.8333, 0.5006, 0.5544], ["Ga", 0.0, 0.834, 0.5543], ["Ga", 0.0003, 0.3333, 0.5543], ["N", 0.0, 0.5, 0.5404], ["N", 0.1667, 0.8333, 0.5404], ["N", 0.0, 0.0, 0.5404], ["N", 0.1667, 0.3333, 0.5404], ["N", 0.3333, 0.6667, 0.5404], ["N", 0.3333, 0.1667, 0.5404], ["N", 0.5, 0.5, 0.5404], ["N", 0.6667, 0.8333, 0.5404], ["N", 0.5, 0.0, 0.5404], ["N", 0.6667, 0.3333, 0.5404], ["N", 0.8333, 0.6667, 0.5404], ["N", 0.8333, 0.1667, 0.5404], ["Ga", 0.0, 0.5, 0.4977], ["Ga", 0.1667, 0.8333, 0.4977], ["Ga", 0.0, 0.0, 0.4977], ["Ga", 0.1667, 0.3333, 0.4977], ["Ga", 0.3333, 0.6667, 0.4977], ["Ga", 0.3333, 0.1667, 0.4977], ["Ga", 0.5, 0.5, 0.4977], ["Ga", 0.6667, 0.8333, 0.4977], ["Ga", 0.5, 0.0, 0.4977], ["Ga", 0.6667, 0.3333, 0.4977], ["Ga", 0.8333, 0.6667, 0.4977], ["Ga", 0.8333, 0.1667, 0.4977], ["N", 0.1667, 0.6667, 0.4838], ["N", 0.3333, 1.0, 0.4838], ["N", 0.1667, 0.1667, 0.4838], ["N", 0.3333, 0.5, 0.4838], ["N", 0.5, 0.8333, 0.4838], ["N", 0.5, 0.3333, 0.4838], ["N", 0.6667, 0.6667, 0.4838], ["N", 0.8333, 1.0, 0.4838], ["N", 0.6667, 0.1667, 0.4838], ["N", 0.8333, 0.5, 0.4838], ["N", 0.0, 0.8333, 0.4838], ["N", 1.0, 0.3333, 0.4838], ["Ga", 0.1667, 0.6667, 0.4412], ["Ga", 0.3333, 1.0, 0.4412], ["Ga", 0.1667, 0.1667, 0.4412], ["Ga", 0.3333, 0.5, 0.4412], ["Ga", 0.5, 0.8333, 0.4412], ["Ga", 0.5, 0.3333, 0.4412], ["Ga", 0.6667, 0.6667, 0.4412], ["Ga", 0.8333, 1.0, 0.4412], ["Ga", 0.6667, 0.1667, 0.4412], ["Ga", 0.8333, 0.5, 0.4412], ["Ga", 0.0, 0.8333, 0.4412], ["Ga", 1.0, 0.3333, 0.4412], ["N", 0.0, 0.5, 0.4273], ["N", 0.1667, 0.8333, 0.4273], ["N", 0.0, 0.0, 0.4273], ["N", 0.1667, 0.3333, 0.4273], ["N", 0.3333, 0.6667, 0.4273], ["N", 0.3333, 0.1667, 0.4273], ["N", 0.5, 0.5, 0.4273], ["N", 0.6667, 0.8333, 0.4273], ["N", 0.5, 0.0, 0.4273], ["N", 0.6667, 0.3333, 0.4273], ["N", 0.8333, 0.6667, 0.4273], ["N", 0.8333, 0.1667, 0.4273], ["Ga", 0.0, 0.5, 0.3847], ["Ga", 0.1667, 0.8333, 0.3847], ["Ga", 0.0, 0.0, 0.3847], ["Ga", 0.1667, 0.3333, 0.3847], ["Ga", 0.3333, 0.6667, 0.3847], ["Ga", 0.3333, 0.1667, 0.3847], ["Ga", 0.5, 0.5, 0.3847], ["Ga", 0.6667, 0.8333, 0.3847], ["Ga", 0.5, 0.0, 0.3847], ["Ga", 0.6667, 0.3333, 0.3847], ["Ga", 0.8333, 0.6667, 0.3847], ["Ga", 0.8333, 0.1667, 0.3847], ["N", 0.1667, 0.6667, 0.3707], ["N", 0.3333, 1.0, 0.3707], ["N", 0.1667, 0.1667, 0.3707], ["N", 0.3333, 0.5, 0.3707], ["N", 0.5, 0.8333, 0.3707], ["N", 0.5, 0.3333, 0.3707], ["N", 0.6667, 0.6667, 0.3707], ["N", 0.8333, 1.0, 0.3707], ["N", 0.6667, 0.1667, 0.3707], ["N", 0.8333, 0.5, 0.3707], ["N", 0.0, 0.8333, 0.3707], ["N", 1.0, 0.3333, 0.3707], ["H", 0.3333, 1.0, 0.3485], ["H", 0.1667, 0.1667, 0.3485], ["H", 0.3333, 0.5, 0.3485], ["H", 0.5, 0.8333, 0.3485], ["H", 0.6667, 0.6667, 0.3485], ["H", 0.6667, 0.1667, 0.3485], ["H", 0.8333, 0.5, 0.3485], ["H", 0.0, 0.8333, 0.3485], ["H", 1.0, 0.3333, 0.3485], ["Ga", 0.002, 0.5027, 0.0019], ["Ga", 0.1737, 0.8453, 0.0023], ["Ga", 0.0028, 0.0036, 0.0016], ["Ga", 0.1638, 0.3337, 0.9962], ["Ga", 0.3347, 0.6701, 0.007], ["Ga", 0.3364, 0.1783, 0.9987], ["Ga", 0.5078, 0.5125, 0.9957], ["Ga", 0.6664, 0.8389, 0.997], ["Ga", 0.502, 0.0065, 0.9995], ["Ga", 0.6684, 0.3378, 0.0067], ["Ga", 0.8365, 0.6742, 0.9997], ["Ga", 0.8385, 0.1703, 0.9988], ["N", 0.1682, 0.6719, 0.0149], ["N", 0.3408, 0.0138, 0.0145], ["N", 0.1705, 0.1746, 0.0139], ["N", 0.3343, 0.501, 0.012], ["N", 0.5009, 0.839, 0.0139], ["N", 0.5042, 0.3448, 0.0133], ["N", 0.6687, 0.6742, 0.013], ["N", 0.8319, 0.0023, 0.0136], ["N", 0.6719, 0.1716, 0.0138], ["N", 0.8354, 0.5054, 0.0145], ["N", 0.0028, 0.8368, 0.015], ["N", 0.0027, 0.336, 0.0138], ["Ga", 0.166, 0.6674, 0.0578], ["Ga", 0.3349, 0.0027, 0.0566], ["Ga", 0.1674, 0.168, 0.0561], ["Ga", 0.3331, 0.4974, 0.0561], ["Ga", 0.5024, 0.8356, 0.057], ["Ga", 0.4986, 0.3347, 0.0566], ["Ga", 0.6664, 0.6676, 0.0555], ["Ga", 0.8328, 0.9998, 0.056], ["Ga", 0.6679, 0.1661, 0.057], ["Ga", 0.8346, 0.5022, 0.0574], ["Ga", 0.9999, 0.8338, 0.057], ["Ga", 0.0008, 0.3326, 0.0562], ["N", 0.0, 0.5, 0.0705], ["N", 0.1667, 0.8333, 0.0705], ["N", 0.0, 0.0, 0.0705], ["N", 0.1667, 0.3333, 0.0705], ["N", 0.3333, 0.6667, 0.0705], ["N", 0.3333, 0.1667, 0.0705], ["N", 0.5, 0.5, 0.0705], ["N", 0.6667, 0.8333, 0.0705], ["N", 0.5, 0.0, 0.0705], ["N", 0.6667, 0.3333, 0.0705], ["N", 0.8333, 0.6667, 0.0705], ["N", 0.8333, 0.1667, 0.0705], ["Ga", 0.0, 0.5, 0.1131], ["Ga", 0.1667, 0.8333, 0.1131], ["Ga", 0.0, 0.0, 0.1131], ["Ga", 0.1667, 0.3333, 0.1131], ["Ga", 0.3333, 0.6667, 0.1131], ["Ga", 0.3333, 0.1667, 0.1131], ["Ga", 0.5, 0.5, 0.1131], ["Ga", 0.6667, 0.8333, 0.1131], ["Ga", 0.5, 0.0, 0.1131], ["Ga", 0.6667, 0.3333, 0.1131], ["Ga", 0.8333, 0.6667, 0.1131], ["Ga", 0.8333, 0.1667, 0.1131], ["N", 0.1667, 0.6667, 0.127], ["N", 0.3333, 1.0, 0.127], ["N", 0.1667, 0.1667, 0.127], ["N", 0.3333, 0.5, 0.127], ["N", 0.5, 0.8333, 0.127], ["N", 0.5, 0.3333, 0.127], ["N", 0.6667, 0.6667, 0.127], ["N", 0.8333, 1.0, 0.127], ["N", 0.6667, 0.1667, 0.127], ["N", 0.8333, 0.5, 0.127], ["N", 0.0, 0.8333, 0.127], ["N", 1.0, 0.3333, 0.127], ["Ga", 0.1667, 0.6667, 0.1696], ["Ga", 0.3333, 1.0, 0.1696], ["Ga", 0.1667, 0.1667, 0.1696], ["Ga", 0.3333, 0.5, 0.1696], ["Ga", 0.5, 0.8333, 0.1696], ["Ga", 0.5, 0.3333, 0.1696], ["Ga", 0.6667, 0.6667, 0.1696], ["Ga", 0.8333, 1.0, 0.1696], ["Ga", 0.6667, 0.1667, 0.1696], ["Ga", 0.8333, 0.5, 0.1696], ["Ga", 0.0, 0.8333, 0.1696], ["Ga", 1.0, 0.3333, 0.1696], ["N", 0.0, 0.5, 0.1836], ["N", 0.1667, 0.8333, 0.1836], ["N", 0.0, 0.0, 0.1836], ["N", 0.1667, 0.3333, 0.1836], ["N", 0.3333, 0.6667, 0.1836], ["N", 0.3333, 0.1667, 0.1836], ["N", 0.5, 0.5, 0.1836], ["N", 0.6667, 0.8333, 0.1836], ["N", 0.5, 0.0, 0.1836], ["N", 0.6667, 0.3333, 0.1836], ["N", 0.8333, 0.6667, 0.1836], ["N", 0.8333, 0.1667, 0.1836], ["Ga", 0.0, 0.5, 0.2262], ["Ga", 0.1667, 0.8333, 0.2262], ["Ga", 0.0, 0.0, 0.2262], ["Ga", 0.1667, 0.3333, 0.2262], ["Ga", 0.3333, 0.6667, 0.2262], ["Ga", 0.3333, 0.1667, 0.2262], ["Ga", 0.5, 0.5, 0.2262], ["Ga", 0.6667, 0.8333, 0.2262], ["Ga", 0.5, 0.0, 0.2262], ["Ga", 0.6667, 0.3333, 0.2262], ["Ga", 0.8333, 0.6667, 0.2262], ["Ga", 0.8333, 0.1667, 0.2262], ["N", 0.1667, 0.6667, 0.2401], ["N", 0.3333, 1.0, 0.2401], ["N", 0.1667, 0.1667, 0.2401], ["N", 0.3333, 0.5, 0.2401], ["N", 0.5, 0.8333, 0.2401], ["N", 0.5, 0.3333, 0.2401], ["N", 0.6667, 0.6667, 0.2401], ["N", 0.8333, 1.0, 0.2401], ["N", 0.6667, 0.1667, 0.2401], ["N", 0.8333, 0.5, 0.2401], ["N", 0.0, 0.8333, 0.2401], ["N", 1.0, 0.3333, 0.2401], ["H", 0.3333, 1.0, 0.2623], ["H", 0.1667, 0.1667, 0.2623], ["H", 0.3333, 0.5, 0.2623], ["H", 0.5, 0.8333, 0.2623], ["H", 0.6667, 0.6667, 0.2623], ["H", 0.6667, 0.1667, 0.2623], ["H", 0.8333, 0.5, 0.2623], ["H", 0.0, 0.8333, 0.2623], ["H", 1.0, 0.3333, 0.2623], ["Y", 0.151, 0.42, 0.8002], ["O", 0.1049, 0.7998, 0.739], ["O", 0.0125, 0.518, 0.9051], ["O", 0.4979, 0.503, 0.6509], ["Ti", 0.759, 0.6521, 0.7514], ["Y", 0.3571, 0.4015, 0.7376], ["O", 0.3091, 0.4273, 0.8842], ["O", 0.6479, 0.8418, 0.9576], ["Y", 0.8981, 0.8856, 0.8063], ["O", 0.4671, 0.1066, 0.7362], ["O", 0.7658, 0.3117, 0.8626], ["O", 0.2758, 0.5774, 0.8305], ["O", 0.6736, 0.1775, 0.6949], ["O", 0.9921, 0.4714, 0.6498], ["Ti", 0.9923, 0.1085, 0.9337], ["O", 0.4789, 0.9271, 0.8484], ["O", 0.5276, 0.7965, 0.8062], ["O", 0.2857, 0.6405, 0.6513], ["O", 0.3473, 0.2134, 0.6501], ["Y", 0.6698, 0.0198, 0.9287], ["O", 0.006, 0.5102, 0.9623], ["O", 0.8385, 0.961, 0.9178], ["O", 0.6623, 0.9781, 0.7553], ["O", 0.2092, 0.7611, 0.8561], ["O", 0.2009, 0.8597, 0.9634], ["O", 0.5696, 0.5747, 0.7502], ["O", 0.2461, 0.2879, 0.8183], ["Ti", 0.8457, 0.3388, 0.6712], ["O", 0.4998, 0.0061, 0.6517], ["Ti", 0.6014, 0.0624, 0.7288], ["Y", 0.7966, 0.4999, 0.8872], ["O", 0.8128, 0.6878, 0.7135], ["O", 0.989, 0.343, 0.6954], ["O", 0.3608, 0.2108, 0.959], ["Y", 0.3523, 0.0351, 0.9362], ["O", 0.7444, 0.4618, 0.7583], ["O", 0.0031, 0.9993, 0.6524], ["Ti", 0.9202, 0.368, 0.9338], ["O", 0.1097, 0.6479, 0.7926], ["O", 0.2106, 0.8761, 0.9042], ["O", 0.4014, 0.2449, 0.8662], ["O", 0.5186, 0.0243, 0.9603], ["O", 0.5181, 0.9069, 0.7027], ["Y", 0.0062, 0.8379, 0.6805], ["Ti", 0.1694, 0.5063, 0.68], ["Ti", 0.3448, 0.3595, 0.6721], ["O", 0.9274, 0.2349, 0.9071], ["O", 0.1735, 0.3357, 0.6522], ["Ti", 0.8525, 0.9956, 0.7392], ["O", 0.8252, 0.4574, 0.6984], ["O", 0.3391, 0.2291, 0.7671], ["O", 0.3687, 0.0796, 0.8106], ["O", 0.514, 0.5307, 0.9561], ["O", 0.8205, 0.1649, 0.6511], ["O", 0.9069, 0.7217, 0.9041], ["Y", 0.5512, 0.2519, 0.7787], ["O", 0.0128, 0.4887, 0.7493], ["Y", 0.4696, 0.1675, 0.6823], ["Y", 0.016, 0.1546, 0.6832], ["Y", 0.3117, 0.8245, 0.6779], ["O", 0.345, 0.7999, 0.7621], ["Y", 0.0407, 0.703, 0.9365], ["O", 0.0949, 0.0047, 0.78], ["O", 0.6368, 0.1411, 0.8048], ["O", 0.2631, 0.9834, 0.6938], ["O", 0.4885, 0.3673, 0.6991], ["O", 0.7388, 0.047, 0.8678], ["O", 0.6176, 0.5333, 0.8929], ["O", 0.6583, 0.8662, 0.6507], ["O", 0.775, 0.8322, 0.7613], ["Y", 0.8754, 0.5226, 0.8074], ["Ti", 0.7947, 0.1603, 0.7871], ["O", 0.609, 0.3803, 0.8211], ["Y", 0.207, 0.0355, 0.7361], ["Ti", 0.8462, 0.4045, 0.7352], ["Y", 0.5111, 0.7421, 0.762], ["O", 0.3722, 0.7243, 0.8982], ["O", 0.7226, 0.7991, 0.8427], ["Ti", 0.6612, 0.9987, 0.6725], ["O", 0.7387, 0.2294, 0.7517], ["O", 0.9141, 0.3322, 0.8014], ["Ti", 0.1604, 0.6861, 0.7517], ["O", 0.143, 0.8074, 0.6499], ["O", 0.1471, 0.1501, 0.9111], ["Y", 0.1953, 0.5406, 0.874], ["O", 0.0167, 0.0159, 0.9625], ["O", 0.0909, 0.0041, 0.8386], ["O", 0.7574, 0.3465, 0.9277], ["O", 0.2995, 0.522, 0.7649], ["Y", 0.3216, 0.7879, 0.8132], ["O", 0.6804, 0.3442, 0.6515], ["O", 0.793, 0.0302, 0.703], ["Y", 0.7192, 0.7154, 0.9294], ["Y", 0.0541, 0.8223, 0.8677], ["Y", 0.6862, 0.533, 0.6786], ["Ti", 0.6543, 0.9091, 0.8355], ["Y", 0.3395, 0.3662, 0.9304], ["O", 0.84, 0.6874, 0.6506], ["Y", 0.5388, 0.1661, 0.8477], ["O", 0.9062, 0.6242, 0.8483], ["O", 0.4952, 0.036, 0.9011], ["O", 0.8533, 0.1791, 0.9583], ["Y", 0.1765, 0.2091, 0.865], ["O", 0.3134, 0.4893, 0.6965], ["O", 0.8488, 0.6787, 0.9603], ["Ti", 0.3632, 0.8635, 0.8828], ["O", 0.2236, 0.2273, 0.7047], ["O", 0.8071, 0.0279, 0.8116], ["O", 0.1842, 0.6379, 0.7054], ["O", 0.1557, 0.3269, 0.9559], ["Ti", 0.2353, 0.1258, 0.8032], ["O", 0.9945, 0.9869, 0.7173], ["O", 0.94, 0.1479, 0.7607], ["Ti", 0.8686, 0.227, 0.8688], ["O", 0.854, 0.688, 0.7879], ["O", 0.0458, 0.3133, 0.853], ["Y", 0.4955, 0.461, 0.8534]]}, "structure_after_r2scan": {"lattice_angstrom": [[9.567, 5.524, 0.0], [-9.567, 5.524, 0.0], [0.0, 0.0, 45.934]], "sites_fractional": [["Ga", 0.9987, 0.4987, 0.6099], ["Ga", 0.1601, 0.8274, 0.6111], ["Ga", 0.9983, 0.9957, 0.6123], ["Ga", 0.1637, 0.3296, 0.6111], ["Ga", 0.3247, 0.6589, 0.6117], ["Ga", 0.3311, 0.168, 0.6103], ["Ga", 0.4982, 0.4989, 0.6105], ["Ga", 0.6631, 0.8317, 0.611], ["Ga", 0.4964, 0.9973, 0.6109], ["Ga", 0.6657, 0.3325, 0.6108], ["Ga", 0.8343, 0.6684, 0.611], ["Ga", 0.8302, 0.1627, 0.6099], ["N", 0.1635, 0.6634, 0.5961], ["N", 0.3298, 0.9986, 0.5979], ["N", 0.1628, 0.1638, 0.597], ["N", 0.3301, 0.4965, 0.5971], ["N", 0.4931, 0.828, 0.5976], ["N", 0.5004, 0.3333, 0.5965], ["N", 0.6648, 0.6665, 0.5974], ["N", 0.8319, 0.9972, 0.5972], ["N", 0.6637, 0.164, 0.5969], ["N", 0.8321, 0.4996, 0.5969], ["N", 0.9984, 0.833, 0.5963], ["N", 0.9978, 0.3295, 0.5968], ["Ga", 0.1665, 0.6665, 0.5542], ["Ga", 0.3327, 0.9997, 0.5549], ["Ga", 0.1657, 0.1661, 0.5546], ["Ga", 0.3328, 0.4997, 0.5546], ["Ga", 0.4987, 0.8323, 0.5548], ["Ga", 0.5004, 0.3335, 0.5543], ["Ga", 0.6667, 0.6668, 0.5547], ["Ga", 0.8337, 0.9995, 0.5547], ["Ga", 0.6662, 0.1665, 0.5544], ["Ga", 0.8333, 0.5003, 0.5545], ["Ga", 0.9999, 0.8336, 0.5544], ["Ga", 0.0001, 0.3329, 0.5544], ["N", 0.0, 0.5, 0.5404], ["N", 0.1667, 0.8333, 0.5404], ["N", 0.0, 0.0, 0.5404], ["N", 0.1667, 0.3333, 0.5404], ["N", 0.3333, 0.6667, 0.5404], ["N", 0.3333, 0.1667, 0.5404], ["N", 0.5, 0.5, 0.5404], ["N", 0.6667, 0.8333, 0.5404], ["N", 0.5, 0.0, 0.5404], ["N", 0.6667, 0.3333, 0.5404], ["N", 0.8333, 0.6667, 0.5404], ["N", 0.8333, 0.1667, 0.5404], ["Ga", 0.0, 0.5, 0.4977], ["Ga", 0.1667, 0.8333, 0.4977], ["Ga", 0.0, 0.0, 0.4977], ["Ga", 0.1667, 0.3333, 0.4977], ["Ga", 0.3333, 0.6667, 0.4977], ["Ga", 0.3333, 0.1667, 0.4977], ["Ga", 0.5, 0.5, 0.4977], ["Ga", 0.6667, 0.8333, 0.4977], ["Ga", 0.5, 0.0, 0.4977], ["Ga", 0.6667, 0.3333, 0.4977], ["Ga", 0.8333, 0.6667, 0.4977], ["Ga", 0.8333, 0.1667, 0.4977], ["N", 0.1667, 0.6667, 0.4838], ["N", 0.3333, 1.0, 0.4838], ["N", 0.1667, 0.1667, 0.4838], ["N", 0.3333, 0.5, 0.4838], ["N", 0.5, 0.8333, 0.4838], ["N", 0.5, 0.3333, 0.4838], ["N", 0.6667, 0.6667, 0.4838], ["N", 0.8333, 1.0, 0.4838], ["N", 0.6667, 0.1667, 0.4838], ["N", 0.8333, 0.5, 0.4838], ["N", 0.0, 0.8333, 0.4838], ["N", 1.0, 0.3333, 0.4838], ["Ga", 0.1667, 0.6667, 0.4412], ["Ga", 0.3333, 1.0, 0.4412], ["Ga", 0.1667, 0.1667, 0.4412], ["Ga", 0.3333, 0.5, 0.4412], ["Ga", 0.5, 0.8333, 0.4412], ["Ga", 0.5, 0.3333, 0.4412], ["Ga", 0.6667, 0.6667, 0.4412], ["Ga", 0.8333, 1.0, 0.4412], ["Ga", 0.6667, 0.1667, 0.4412], ["Ga", 0.8333, 0.5, 0.4412], ["Ga", 0.0, 0.8333, 0.4412], ["Ga", 1.0, 0.3333, 0.4412], ["N", 0.0, 0.5, 0.4273], ["N", 0.1667, 0.8333, 0.4273], ["N", 0.0, 0.0, 0.4273], ["N", 0.1667, 0.3333, 0.4273], ["N", 0.3333, 0.6667, 0.4273], ["N", 0.3333, 0.1667, 0.4273], ["N", 0.5, 0.5, 0.4273], ["N", 0.6667, 0.8333, 0.4273], ["N", 0.5, 0.0, 0.4273], ["N", 0.6667, 0.3333, 0.4273], ["N", 0.8333, 0.6667, 0.4273], ["N", 0.8333, 0.1667, 0.4273], ["Ga", 0.0, 0.5, 0.3847], ["Ga", 0.1667, 0.8333, 0.3847], ["Ga", 0.0, 0.0, 0.3847], ["Ga", 0.1667, 0.3333, 0.3847], ["Ga", 0.3333, 0.6667, 0.3847], ["Ga", 0.3333, 0.1667, 0.3847], ["Ga", 0.5, 0.5, 0.3847], ["Ga", 0.6667, 0.8333, 0.3847], ["Ga", 0.5, 0.0, 0.3847], ["Ga", 0.6667, 0.3333, 0.3847], ["Ga", 0.8333, 0.6667, 0.3847], ["Ga", 0.8333, 0.1667, 0.3847], ["N", 0.1667, 0.6667, 0.3707], ["N", 0.3333, 1.0, 0.3707], ["N", 0.1667, 0.1667, 0.3707], ["N", 0.3333, 0.5, 0.3707], ["N", 0.5, 0.8333, 0.3707], ["N", 0.5, 0.3333, 0.3707], ["N", 0.6667, 0.6667, 0.3707], ["N", 0.8333, 1.0, 0.3707], ["N", 0.6667, 0.1667, 0.3707], ["N", 0.8333, 0.5, 0.3707], ["N", 0.0, 0.8333, 0.3707], ["N", 1.0, 0.3333, 0.3707], ["H", 0.3333, 1.0, 0.3485], ["H", 0.1667, 0.1667, 0.3485], ["H", 0.3333, 0.5, 0.3485], ["H", 0.5, 0.8333, 0.3485], ["H", 0.6667, 0.6667, 0.3485], ["H", 0.6667, 0.1667, 0.3485], ["H", 0.8333, 0.5, 0.3485], ["H", 0.0, 0.8333, 0.3485], ["H", 1.0, 0.3333, 0.3485], ["Ga", 0.0017, 0.4977, 0.0015], ["Ga", 0.1725, 0.8405, 0.0014], ["Ga", 0.0026, 0.0005, 0.0022], ["Ga", 0.1651, 0.331, 0.9961], ["Ga", 0.3353, 0.6682, 0.0063], ["Ga", 0.3358, 0.1729, 0.998], ["Ga", 0.5072, 0.5077, 0.9956], ["Ga", 0.6663, 0.8339, 0.9968], ["Ga", 0.5017, 0.0032, 0.9989], ["Ga", 0.6685, 0.3354, 0.0058], ["Ga", 0.8372, 0.6711, 0.9996], ["Ga", 0.8383, 0.1658, 0.999], ["N", 0.1677, 0.6679, 0.0146], ["N", 0.3396, 0.0088, 0.0141], ["N", 0.1713, 0.1716, 0.0139], ["N", 0.3352, 0.4993, 0.012], ["N", 0.5017, 0.8366, 0.0138], ["N", 0.5033, 0.3401, 0.0131], ["N", 0.6689, 0.67, 0.0129], ["N", 0.8312, 0.998, 0.0139], ["N", 0.6715, 0.1689, 0.0135], ["N", 0.8359, 0.5022, 0.0144], ["N", 0.0034, 0.8336, 0.0151], ["N", 0.003, 0.332, 0.0139], ["Ga", 0.166, 0.6671, 0.0573], ["Ga", 0.3346, 0.0022, 0.0562], ["Ga", 0.1677, 0.1679, 0.0559], ["Ga", 0.3332, 0.4973, 0.0558], ["Ga", 0.5023, 0.8353, 0.0567], ["Ga", 0.4986, 0.3342, 0.0562], ["Ga", 0.6666, 0.6673, 0.0553], ["Ga", 0.8324, 0.9991, 0.056], ["Ga", 0.6677, 0.1658, 0.0566], ["Ga", 0.8344, 0.5018, 0.0571], ["Ga", 0.0001, 0.8333, 0.0568], ["Ga", 0.0009, 0.3321, 0.0561], ["N", 0.0, 0.5, 0.0705], ["N", 0.1667, 0.8333, 0.0705], ["N", 0.0, 0.0, 0.0705], ["N", 0.1667, 0.3333, 0.0705], ["N", 0.3333, 0.6667, 0.0705], ["N", 0.3333, 0.1667, 0.0705], ["N", 0.5, 0.5, 0.0705], ["N", 0.6667, 0.8333, 0.0705], ["N", 0.5, 0.0, 0.0705], ["N", 0.6667, 0.3333, 0.0705], ["N", 0.8333, 0.6667, 0.0705], ["N", 0.8333, 0.1667, 0.0705], ["Ga", 0.0, 0.5, 0.1131], ["Ga", 0.1667, 0.8333, 0.1131], ["Ga", 0.0, 0.0, 0.1131], ["Ga", 0.1667, 0.3333, 0.1131], ["Ga", 0.3333, 0.6667, 0.1131], ["Ga", 0.3333, 0.1667, 0.1131], ["Ga", 0.5, 0.5, 0.1131], ["Ga", 0.6667, 0.8333, 0.1131], ["Ga", 0.5, 0.0, 0.1131], ["Ga", 0.6667, 0.3333, 0.1131], ["Ga", 0.8333, 0.6667, 0.1131], ["Ga", 0.8333, 0.1667, 0.1131], ["N", 0.1667, 0.6667, 0.127], ["N", 0.3333, 1.0, 0.127], ["N", 0.1667, 0.1667, 0.127], ["N", 0.3333, 0.5, 0.127], ["N", 0.5, 0.8333, 0.127], ["N", 0.5, 0.3333, 0.127], ["N", 0.6667, 0.6667, 0.127], ["N", 0.8333, 1.0, 0.127], ["N", 0.6667, 0.1667, 0.127], ["N", 0.8333, 0.5, 0.127], ["N", 0.0, 0.8333, 0.127], ["N", 1.0, 0.3333, 0.127], ["Ga", 0.1667, 0.6667, 0.1696], ["Ga", 0.3333, 1.0, 0.1696], ["Ga", 0.1667, 0.1667, 0.1696], ["Ga", 0.3333, 0.5, 0.1696], ["Ga", 0.5, 0.8333, 0.1696], ["Ga", 0.5, 0.3333, 0.1696], ["Ga", 0.6667, 0.6667, 0.1696], ["Ga", 0.8333, 1.0, 0.1696], ["Ga", 0.6667, 0.1667, 0.1696], ["Ga", 0.8333, 0.5, 0.1696], ["Ga", 0.0, 0.8333, 0.1696], ["Ga", 1.0, 0.3333, 0.1696], ["N", 0.0, 0.5, 0.1836], ["N", 0.1667, 0.8333, 0.1836], ["N", 0.0, 0.0, 0.1836], ["N", 0.1667, 0.3333, 0.1836], ["N", 0.3333, 0.6667, 0.1836], ["N", 0.3333, 0.1667, 0.1836], ["N", 0.5, 0.5, 0.1836], ["N", 0.6667, 0.8333, 0.1836], ["N", 0.5, 0.0, 0.1836], ["N", 0.6667, 0.3333, 0.1836], ["N", 0.8333, 0.6667, 0.1836], ["N", 0.8333, 0.1667, 0.1836], ["Ga", 0.0, 0.5, 0.2262], ["Ga", 0.1667, 0.8333, 0.2262], ["Ga", 0.0, 0.0, 0.2262], ["Ga", 0.1667, 0.3333, 0.2262], ["Ga", 0.3333, 0.6667, 0.2262], ["Ga", 0.3333, 0.1667, 0.2262], ["Ga", 0.5, 0.5, 0.2262], ["Ga", 0.6667, 0.8333, 0.2262], ["Ga", 0.5, 0.0, 0.2262], ["Ga", 0.6667, 0.3333, 0.2262], ["Ga", 0.8333, 0.6667, 0.2262], ["Ga", 0.8333, 0.1667, 0.2262], ["N", 0.1667, 0.6667, 0.2401], ["N", 0.3333, 1.0, 0.2401], ["N", 0.1667, 0.1667, 0.2401], ["N", 0.3333, 0.5, 0.2401], ["N", 0.5, 0.8333, 0.2401], ["N", 0.5, 0.3333, 0.2401], ["N", 0.6667, 0.6667, 0.2401], ["N", 0.8333, 1.0, 0.2401], ["N", 0.6667, 0.1667, 0.2401], ["N", 0.8333, 0.5, 0.2401], ["N", 0.0, 0.8333, 0.2401], ["N", 1.0, 0.3333, 0.2401], ["H", 0.3333, 1.0, 0.2623], ["H", 0.1667, 0.1667, 0.2623], ["H", 0.3333, 0.5, 0.2623], ["H", 0.5, 0.8333, 0.2623], ["H", 0.6667, 0.6667, 0.2623], ["H", 0.6667, 0.1667, 0.2623], ["H", 0.8333, 0.5, 0.2623], ["H", 0.0, 0.8333, 0.2623], ["H", 1.0, 0.3333, 0.2623], ["Y", 0.1373, 0.367, 0.8], ["O", 0.0958, 0.7912, 0.7334], ["O", 0.0018, 0.4903, 0.9041], ["O", 0.4927, 0.4936, 0.6508], ["Ti", 0.742, 0.6338, 0.7505], ["Y", 0.3491, 0.383, 0.7377], ["O", 0.2958, 0.3972, 0.8826], ["O", 0.6418, 0.8255, 0.9575], ["Y", 0.8854, 0.8601, 0.8055], ["O", 0.4612, 0.09, 0.737], ["O", 0.7465, 0.2715, 0.8645], ["O", 0.235, 0.5416, 0.8274], ["O", 0.6731, 0.1729, 0.6962], ["O", 0.9886, 0.4635, 0.6497], ["Ti", 0.9817, 0.0881, 0.9338], ["O", 0.4641, 0.8941, 0.8483], ["O", 0.5117, 0.7714, 0.8052], ["O", 0.2834, 0.6331, 0.6514], ["O", 0.3438, 0.2044, 0.6498], ["Y", 0.6635, 0.0011, 0.9285], ["O", 0.0018, 0.495, 0.962], ["O", 0.8343, 0.9374, 0.9178], ["O", 0.6562, 0.9632, 0.7556], ["O", 0.1976, 0.7295, 0.8561], ["O", 0.1956, 0.8444, 0.9625], ["O", 0.5553, 0.5651, 0.7479], ["O", 0.2426, 0.256, 0.8207], ["Ti", 0.8437, 0.331, 0.6713], ["O", 0.4975, 0.9974, 0.6518], ["Ti", 0.598, 0.0518, 0.7292], ["Y", 0.7832, 0.4689, 0.886], ["O", 0.803, 0.6743, 0.7132], ["O", 0.9851, 0.3326, 0.6952], ["O", 0.3578, 0.1951, 0.9583], ["Y", 0.345, 0.0177, 0.9344], ["O", 0.7141, 0.4361, 0.7562], ["O", 1.0, 0.9902, 0.6523], ["Ti", 0.9119, 0.3499, 0.9338], ["O", 0.0987, 0.6761, 0.7906], ["O", 0.1997, 0.8501, 0.9035], ["O", 0.3853, 0.2043, 0.8698], ["O", 0.5147, 0.0141, 0.9597], ["O", 0.5144, 0.898, 0.7026], ["Y", 0.0016, 0.8257, 0.6809], ["Ti", 0.1654, 0.4947, 0.6796], ["Ti", 0.3412, 0.3494, 0.6721], ["O", 0.9024, 0.2026, 0.9078], ["O", 0.1688, 0.3264, 0.6522], ["Ti", 0.8473, 0.9819, 0.7393], ["O", 0.8212, 0.4491, 0.6981], ["O", 0.3289, 0.2075, 0.7682], ["O", 0.3539, 0.0419, 0.8106], ["O", 0.5127, 0.5161, 0.9559], ["O", 0.815, 0.1561, 0.6511], ["O", 0.8943, 0.6902, 0.903], ["Y", 0.5392, 0.228, 0.7802], ["O", 0.9862, 0.4861, 0.7523], ["Y", 0.468, 0.1585, 0.6816], ["Y", 0.0106, 0.1431, 0.6832], ["Y", 0.3062, 0.8136, 0.679], ["O", 0.3297, 0.7744, 0.7602], ["Y", 0.0336, 0.6834, 0.9358], ["O", 0.0846, 0.9795, 0.7796], ["O", 0.627, 0.1163, 0.8059], ["O", 0.2645, 0.9791, 0.6931], ["O", 0.4831, 0.3552, 0.6986], ["O", 0.7217, 0.0079, 0.8689], ["O", 0.6043, 0.5026, 0.8932], ["O", 0.6565, 0.8582, 0.6507], ["O", 0.769, 0.8168, 0.7607], ["Y", 0.8874, 0.5124, 0.8035], ["Ti", 0.7837, 0.1378, 0.7879], ["O", 0.5803, 0.3395, 0.8233], ["Y", 0.2016, 0.0261, 0.735], ["Ti", 0.8252, 0.3874, 0.735], ["Y", 0.4989, 0.7269, 0.7606], ["O", 0.3535, 0.6868, 0.8976], ["O", 0.7064, 0.7671, 0.8409], ["Ti", 0.6578, 0.9893, 0.6725], ["O", 0.7324, 0.2145, 0.7534], ["O", 0.9083, 0.3107, 0.8019], ["Ti", 0.1434, 0.6787, 0.7504], ["O", 0.1407, 0.799, 0.6501], ["O", 0.1393, 0.1324, 0.9125], ["Y", 0.1774, 0.507, 0.8723], ["O", 0.0094, 0.0019, 0.9633], ["O", 0.0764, 0.9713, 0.8384], ["O", 0.7511, 0.3352, 0.9291], ["O", 0.2822, 0.4887, 0.7662], ["Y", 0.3057, 0.7627, 0.8124], ["O", 0.6765, 0.3349, 0.6513], ["O", 0.7884, 0.0209, 0.7033], ["Y", 0.7116, 0.6912, 0.9289], ["Y", 0.0418, 0.7879, 0.8664], ["Y", 0.6804, 0.5228, 0.6783], ["Ti", 0.6391, 0.8784, 0.835], ["Y", 0.3375, 0.351, 0.9297], ["O", 0.8363, 0.6771, 0.6506], ["Y", 0.5229, 0.1314, 0.849], ["O", 0.8991, 0.5876, 0.8469], ["O", 0.4851, 0.003, 0.901], ["O", 0.8496, 0.1639, 0.9588], ["Y", 0.1628, 0.1723, 0.8661], ["O", 0.3076, 0.4764, 0.6967], ["O", 0.848, 0.6686, 0.9603], ["Ti", 0.3499, 0.8299, 0.8829], ["O", 0.2176, 0.2136, 0.7048], ["O", 0.7947, 0.0024, 0.8122], ["O", 0.1746, 0.6225, 0.7053], ["O", 0.1609, 0.3228, 0.9562], ["Ti", 0.2242, 0.0926, 0.8036], ["O", 0.9879, 0.9758, 0.7169], ["O", 0.9361, 0.1306, 0.7623], ["Ti", 0.8507, 0.1882, 0.8689], ["O", 0.8272, 0.6579, 0.7876], ["O", 0.0295, 0.2712, 0.8538], ["Y", 0.4772, 0.42, 0.854]]}, "definitions": "The barrier for holes is the channel's valence edge less the insulator's, and that for electrons is the insulator's conduction edge less the channel's. By our own rule, the glass's valence edge passes over one filled level for every 20 anions, which in oxides usually puts it 0.2 to 0.7 eV under the highest, and with nitrogen can put it further. Its conduction edge passes over up to as many empty levels that are spread over fewer than ten atoms.", "run_times": ["r²SCAN and HSE06 on the channel's crystal (4 atoms): 11 s on 16 vCPUs (Intel Xeon).", "melt, quench and vibrations of the glass with PET-MAD, 6 runs (100 atoms): 2,021 to 2,573 s each on 4 vCPUs (AMD EPYC).", "r²SCAN relaxation of the glass in the DFT code, 6 runs (100 atoms): 117 to 569 s each on 16 vCPUs (AMD EPYC, Intel Xeon).", "levels of the glass in the DFT code, once with HSE06 and twice with dielectric-dependent PBE0, 6 runs (100 atoms): 233 to 410 s each on 16 vCPUs (AMD EPYC, Intel Xeon).", "melt and quench of the insulator on the channel with PET-MAD, 10 runs (285 atoms): 504 to 1,901 s each on 16 vCPUs (AMD EPYC, Intel Xeon).", "r²SCAN relaxation of the stack in the DFT code, 10 runs (375 atoms): 374 to 1,716 s each on 16 vCPUs (Intel Xeon)."]}